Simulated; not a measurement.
{"formula": "Rb2CdP2Se6", "space_group": "P2_1/c", "property": "orbital make-up of the electronic states", "method": {"name": "r²SCAN+rVV10, with Löwdin's projections of the states", "program": "our DFT code", "known_error": "In our tests on 61 crystals, our DFT code and VASP agreed within 0.05 eV on a centre and 1 point on a share nine times in ten, but another choice of orbitals often changes a share by 10 to 60% of itself, and typically moves a centre by 0.1 eV, or by 0.3 for an early metal's d and 0.7 for a metal's p."}, "notes": ["Our DFT code projects the states on free atoms' orbitals, made orthogonal by Löwdin's method, and our own script averages over energy, so counts and shares are approximate.", "A shell's centre is the mean energy of the middle 80% of its filled states, over all its element's atoms, and its marks are the means around their 10% and 90% points. Its count includes its share of the bonds, so a formally empty shell has one too.", "In our tests against measurement (in arXiv:1505.05245 and arXiv:2007.11150), r²SCAN put the d states of Zn and Cd 1.6 to 3.2 eV too high.", "Energies are from the valence-band top, and states are counted down to −17 eV. A shell may have gaps between its marks, so its centre is a mean and needn't be a level. Weight in a distant band can pull a mark far out, and the centre too.", "The shares of the highest filled and the lowest empty state are means over any states that are degenerate with them. Those within 0.3 eV can differ, since a flatter band nearby can outweigh that state.", "These states are calculated without spin–orbit coupling, which would split Rb 4p and Se 4p.", "The remaining notes are on the crystal's structure and ground state.", "The gap in r²SCAN+rVV10 is typically 20 to 30% too narrow, by our tests."], "caution": "Some of these results are doubtful; see the notes after them.", "structure": {"cell": {"a": 6.638, "b": 12.644, "c": 9.325, "beta": 125.24}, "sites": [["Rb", "4e", 0.2758, 0.1816, 0.5171], ["Cd", "2a", 0, 0, 0], ["P", "4e", 0.351, 0.5409, 0.3732], ["Se", "4e", 0.0446, 0.0713, 0.7331], ["Se", "4e", 0.2423, 0.6801, 0.4522], ["Se", "4e", 0.4707, 0.0729, 0.2587]], "relaxed_in": "r²SCAN+rVV10", "starting_structure": "a calculated one from the Materials Project"}, "values": {"filled_shells": {"Rb 4p": {"electrons_per_atom": 6.0, "centre_eV": -10.5, "lower_mark_eV": -10.6, "upper_mark_eV": -10.4}, "Cd 4d": {"electrons_per_atom": 10.0, "centre_eV": -7.99, "lower_mark_eV": -8.2, "upper_mark_eV": -7.8}, "P 3p": {"electrons_per_atom": 3.0, "centre_eV": null, "lower_mark_eV": null, "upper_mark_eV": -2.7}, "Se 4p": {"electrons_per_atom": 4.7, "centre_eV": -1.99, "lower_mark_eV": -5.5, "upper_mark_eV": -0.4}}, "shares_within_0.3_eV_of_the_valence_band_top_percent": {"Se 4p": 96, "Cd 4d": 1, "P 3p": 1, "the rest": 2}, "shares_within_0.3_eV_of_the_conduction_band_bottom_percent": {"Se 4p": 48, "P 3p": 7, "the rest": 45}, "shares_of_the_highest_filled_state_percent": {"Se 4p": 98, "P 3p": 1, "the rest": 1}, "shares_of_the_lowest_empty_state_percent": {"Se 4p": 50, "P 3p": 4, "the rest": 46}}, "ground_state": {"method": "r²SCAN+rVV10", "program": "our DFT code", "energy_above_hull_meV_per_atom": 0, "magnetic_order": "none"}, "notes_on_the_results": {"notes": ["Part of P 3p lies far down, among the s bands, which pull its lower mark down to −12.9 eV, and can pull its centre too, which comes out at −6.40 eV, so neither is given as a value.", "The highest energy at which Rb 4p holds most of the states is −10.41 eV, and the next band begins 0.30 eV above that.", "The rest of the states lies in shells that aren't named, such as most elements' outer s, or in no orbital, as between the atoms. At the conduction-band bottom it is so large that the named shells are a poor description. Most metals' empty p shells aren't projected on, so their neighbours' counts and shares take in part of that weight."]}, "run_times": {"this_property": ["Our DFT code, r²SCAN+rVV10 single point with density of states (22 atoms, 48 k-points, 360-point k-mesh for the density of states): 2.0 min on 16 vCPUs (AMD EPYC)."]}}